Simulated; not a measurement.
{"formula": "Sr2Bi2Ti2OF2", "space_group": "I4/mmm", "property": "electric field gradients and quadrupole couplings", "method": {"name": "r²SCAN", "program": "dft", "known_error": "In our tests on 74 crystals, none a known magnet or with a U, 83 quadrupole couplings lay typically 10% from the measured ones, but small ones can be far off, and in four salts with nearly degenerate d orbitals Fe's Mössbauer splittings were mostly 1.6 to 3 times too large."}, "notes": ["The gradients are for atoms at rest. Vzz is the tensor's principal value of largest size. A coupling is the size of eQVzz/h, for the isotope's tabulated quadrupole moment Q (Stone, IAEA, INDC(NDS)-0833, 2021, and for Bi arXiv:2503.19488). The gradients are calculated with harder PAW data than usual, which can change the gradients at elements other than Bi by about a tenth.", "Spin–orbit coupling is left out, which can move the gradients at and beside Bi. In our tests it moved some heavy elements' by next to nothing, and Bi's in Bi₂Se₃ by over half.", "The remaining notes are on the crystal's structure and ground state.", "Without a U, r²SCAN can turn an insulating oxide or halide with moments into a metal.", "r²SCAN can give a metal moments that are too large, or that the real one lacks, and can choose the wrong order."], "caution": "Some of these results are doubtful; see the notes after them.", "values": {"sites": {"Sr": {"Vzz_1e21_V_per_m2": 1.12, "asymmetry": 0.07, "isotope": "87Sr", "quadrupole_coupling_size_MHz": 8.29, "highest_NQR_line_MHz": 1.38}, "Bi": {"Vzz_1e21_V_per_m2": -15.6, "asymmetry": 0.59, "Vzz_axis": "at 34° to its shortest bond (to Ti)", "isotope": "209Bi", "quadrupole_coupling_size_MHz": 159, "highest_NQR_line_MHz": 25.8}, "Ti": {"Vzz_1e21_V_per_m2": 6.28, "asymmetry": 0.05, "isotope": "49Ti", "quadrupole_coupling_size_MHz": 37.5, "highest_NQR_line_MHz": 8.04}, "O": {"Vzz_1e21_V_per_m2": -2.1, "asymmetry": 0.38, "isotope": "17O", "quadrupole_coupling_size_MHz": 1.3, "highest_NQR_line_MHz": 0.379}, "F": {"Vzz_1e21_V_per_m2": 0.54, "asymmetry": 0.18}}}, "structure": {"cell": {"a": 4.135, "c": 21.482}, "sites": [["Sr", "4e", 0, 0, 0.1856], ["Bi", "4e", 0, 0, 0.4022], ["Ti", "4c", 0, 0.5, 0], ["O", "2a", 0, 0, 0], ["F", "4d", 0, 0.5, 0.25]], "relaxed_in": "r²SCAN", "starting_structure": "a calculated one from the Materials Project"}, "ground_state": {"method": "r²SCAN", "program": "dft", "energy_above_hull_meV_per_atom": 0, "magnetic_order": "antiferromagnetic"}, "notes_on_the_results": {"notes": ["By Löwdin's projections, Bi's p orbital along the axis of Vzz holds 1.33 electrons, and the two across it 1.29 each on average. These counts move charge from anions to cations, so they compare only between sites with like neighbours, and to about 0.03 electron. So small an imbalance says little about the gradient.", "At Sr, Ti, O and F, a coarser mesh of k-points may change the gradient by up to a quarter, or by 0.04 × 10²¹ V/m² where it is small.", "The gradients are those of the magnetic state, whose order, uneven filling of the orbitals or slight distortion can give a site a gradient or an asymmetry that the structure's symmetry forbids. Where it makes a site's atoms differ, the largest is given. Vzz runs from +5.18 to +6.28 at Ti. An NQR line leaves out the hyperfine field of that order, which would split it.", "The remaining notes are on the crystal's structure and ground state.", "In its magnetic order, a distortion strains the crystal by up to 0.8% and shifts atoms by up to 0.06 Å, which is averaged out in the structure that is given.", "Spin–orbit coupling takes the ground state's density of states at the Fermi level from 0.06 to 0.00 per eV per atom."]}, "run_times": {"this_property": ["r²SCAN single point with electric field gradients, 2 runs (18 atoms, spin-polarised, 800 eV cutoff): 80 s (240 k-points) and 4.1 min (540 k-points) on 16 vCPUs (AMD EPYC).", "r²SCAN single point (18 atoms, 288 k-points, spin-polarised): 2.9 min on 16 vCPUs (AMD EPYC).", "Together these used 2.2 vCPU-hours."]}}